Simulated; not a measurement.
{"formula": "SrNiCu2Ga4", "space_group": "R-3m", "property": "electric field gradients and quadrupole couplings", "method": {"name": "r²SCAN", "program": "dft", "known_error": "In our tests on 74 crystals, 83 quadrupole couplings of various elements lay typically 10% from the measured ones, and within 25% four times in five, though small ones can be far off."}, "caution": "Some of these results are doubtful; see the notes after them.", "values": {"sites": null}, "structure": {"cell": {"a": 4.114, "c": 28.083}, "sites": [["Sr", "3a", 0, 0, 0], ["Ni", "3b", 0, 0, 0.5], ["Cu", "6c", 0, 0, 0.2267], ["Ga", "6c", 0, 0, 0.1335], ["Ga", "6c", 0, 0, 0.4102]], "relaxed_in": "r²SCAN", "starting_structure": "a calculated one from the Alexandria database"}, "ground_state": {"method": "r²SCAN", "program": "dft", "energy_above_hull_meV_per_atom": 91, "magnetic_order": "none"}, "notes_on_the_results": {"notes": ["The gradients are for atoms at rest. Vzz is the tensor's principal value of largest size, in 10²¹ V/m², and η its asymmetry. C_Q is the size of eQVzz/h, for ⁶³Cu, which has spin 3/2 and Q = −220 mb (Stone, IAEA, INDC(NDS)-0833, 2021). A site's number counts its element's sites in the structure's order. None is given as a value, since a gradient at Cu didn't settle.", "The gradient at Cu didn't settle, since its Vzz of about +0.04 changes by 0.04 on a coarser mesh of k-points.", "Vzz at other sites: Sr −0.50, Ni −0.95, Ga1 +5.20, Ga2 −5.36.", "At another element's site that isn't called unsure, a coarser mesh of k-points may change the gradient by up to a quarter, or by 0.04 × 10²¹ V/m² where it is small."]}, "run_times": {"this_property": ["r²SCAN single point with electric field gradients, 2 runs (8 atoms): 9 s (1,728 k-points) and 14 s (3,267 k-points) on 16 vCPUs (AMD EPYC)."]}}